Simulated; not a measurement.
{"formula": "CeMn4S8", "space_group": "R-3m", "property": "electric field gradients and quadrupole couplings", "method": {"name": "r²SCAN", "program": "dft", "known_error": "In our tests on 74 crystals, none a known magnet or with a U, 83 quadrupole couplings lay typically 10% from the measured ones, but small ones can be far off, and in four salts with nearly degenerate d orbitals Fe's Mössbauer splittings were mostly 1.6 to 3 times too large."}, "notes": ["The gradients are for atoms at rest. Vzz is the tensor's principal value of largest size. A coupling is the size of eQVzz/h, for the isotope's tabulated quadrupole moment Q (Stone, IAEA, INDC(NDS)-0833, 2021). A site's number counts its element's sites in the structure's order.", "Spin–orbit coupling is left out, which can move the gradients at and beside Ce. In our tests it moved some heavy elements' by next to nothing, and Bi's in Bi₂Se₃ by over half.", "The remaining notes are on the crystal's structure and ground state.", "r²SCAN leaves the 4f electron of trivalent Ce at the Fermi level, which can make an insulator a metal. A partly filled 4f shell has several states in r²SCAN, and a calculation can end in one that is up to 0.1 eV per atom above the lowest.", "Without a U, r²SCAN can turn an insulating sulfide or selenide with moments into a metal, as r²SCAN did GaV₄S₈ in our tests, though most such metals had no gap in HSE06 either.", "r²SCAN can give a metal moments that are too large, or that the real one lacks, and can choose the wrong order."], "caution": "Some of these results are doubtful; see the notes after them.", "values": {"sites": {"Ce": {"Vzz_1e21_V_per_m2": null}, "Mn1": {"Vzz_1e21_V_per_m2": -0.41, "asymmetry": 0.22, "Vzz_axis": "at 57° to its shortest bond (to S)", "isotope": "55Mn", "quadrupole_coupling_size_MHz": 3.28, "highest_NQR_line_MHz": 0.973}, "Mn2": {"Vzz_1e21_V_per_m2": -1.34, "asymmetry": 0.53, "isotope": "55Mn", "quadrupole_coupling_size_MHz": 10.7, "highest_NQR_line_MHz": 3.06}, "S1": {"Vzz_1e21_V_per_m2": -3.12, "asymmetry": 0.32, "isotope": "33S", "quadrupole_coupling_size_MHz": 5.23, "highest_NQR_line_MHz": 2.66}, "S2": {"Vzz_1e21_V_per_m2": 3.28, "asymmetry": 0.86, "isotope": "33S", "quadrupole_coupling_size_MHz": 5.51, "highest_NQR_line_MHz": 3.08}}}, "structure": {"cell": {"a": 7.037, "c": 19.337}, "sites": [["Ce", "3a", 0, 0, 0], ["Mn", "3b", 0, 0, 0.5], ["Mn", "9d", 0.5, 0, 0.5], ["S", "6c", 0, 0, 0.2324], ["S", "18h", 0.1654, 0.8346, 0.0963]], "relaxed_in": "r²SCAN", "starting_structure": "a calculated one from the Alexandria database"}, "ground_state": {"method": "r²SCAN", "program": "dft", "energy_above_hull_meV_per_atom": 73, "magnetic_order": "ferrimagnetic", "kind_of_order_is_decided_in_this_method": false}, "notes_on_the_results": {"notes": ["In 10²¹ V/m², Vzz comes out as −13.6 (asymmetry 0.30) at Ce. That isn't given as a value, since the f shell may be partly filled, and this calculation can't be relied on for which of its orbitals are filled.", "By Löwdin's projections, Mn1's d orbitals hold 5.36 electrons, and dxy + dx²−y² − (dxz + dyz)/2 − dz² is −0.01, with z along the axis of Vzz; Mn2's d orbitals hold 5.37 electrons, and dxy + dx²−y² − (dxz + dyz)/2 − dz² is −0.02, with z along the axis of Vzz. These counts move charge from anions to cations, so they compare only between sites with like neighbours, and to about 0.03 electron. A positive imbalance makes Vzz more positive, but uneven p orbitals, which aren't counted, often outweigh it.", "At S1 and S2, a coarser mesh of k-points may change the gradient by up to a quarter, or by 0.04 × 10²¹ V/m² where it is small.", "The gradients are those of the magnetic state, whose order, uneven filling of the orbitals or slight distortion can give a site a gradient or an asymmetry that the structure's symmetry forbids. Where it makes a site's atoms differ, the largest is given. Vzz runs from −1.34 to +0.87 at Mn2 and from +2.98 to +3.28 at S2. An NQR line leaves out the hyperfine field of that order, which would split it.", "Where the asymmetry is near 1, Vzz's sign and axis say little.", "The remaining notes are on the crystal's structure and ground state.", "The magnetic order is undecided, since the lowest states are too close to rank with confidence.", "In its magnetic order, a distortion strains the crystal by up to 0.9% and shifts atoms by up to 0.07 Å, which is averaged out in the structure that is given."]}, "run_times": {"this_property": ["r²SCAN single point with electric field gradients, 2 runs (13 atoms, spin-polarised): 2.6 min (336 k-points) and 4.6 min (9×9×9 k-mesh) on 16 vCPUs (Intel Xeon).", "r²SCAN single point (13 atoms, 336 k-points, spin-polarised): 3.8 min on 16 vCPUs (Intel Xeon).", "Together these used 3.0 vCPU-hours."]}}